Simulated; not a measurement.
{"material": "amorphous Sb₂₁Si₁₆Te₅₆.₇Se₆.₃", "family": "chalcogenide glasses", "design": {"Ge": 0, "As": 0, "Sb": 21, "Si": 16, "Ga": 0, "chalcogens": {"Te": 90, "Se": 10}}, "nominal_atomic_percent": {"Sb": 21, "Si": 16, "Te": 56.7, "Se": 6.3}, "method": "One small cell of this glass, which a learned potential quenched from the melt. r²SCAN-D3 in the DFT code relaxed the atoms without spin, in a cell whose volume the potential had set, and HSE06 was run on the result. A gap lies between a cell's highest filled and lowest empty levels at Γ. The gap without tail states leaves about four orbitals per hundred atoms out of each band. The formation energy is from the elements' crystals, with no correction. The quench is many orders of magnitude faster than any real melt's, and the glass has no hydrogen or pores, so a deposited film may be denser or lighter. This composition may crystallise or unmix when it is really melted. In tests r²SCAN-D3 lowered the potential's resting cells by 20 to 75 meV/atom, so the potential's structures are approximate. No glass with Sb and without Ge was compared with measurements. In such selenides this potential has given Sb four Se at 2.72 Å, where measured Ge–Ga–Sb–Se glasses have three at 2.58 Å, so this network may be its artefact.", "check_against_measurements": "None of these values has been checked against measurements.", "atoms_in_the_cell": {"Sb": 18, "Se": 5, "Si": 13, "Te": 47}, "shows_crystalline_order": false, "formation_energy_ev_per_atom": -0.022, "r2scan_gap_ev": 0.647, "r2scan_gap_without_tail_states_ev": 1.231, "hse06_gap_ev": 0.933, "hse06_gap_without_tail_states_ev": 1.577, "relaxation": {"converged": true, "steps": 19, "energy_change_ev": -1.677, "largest_force_left_ev_per_angstrom": 0.036}, "structure_from_the_learned_potential": {"cubic_cell_side_angstrom": 14.354, "positions_angstrom": {"Sb": [[5.366, 3.64, 2.624], [14.34, 1.874, 2.495], [8.189, 7.043, 5.949], [12.015, 8.838, 10.12], [10.872, 4.435, 10.189], [1.635, 1.548, 10.784], [2.822, 8.948, 10.958], [9.1, 2.733, 1.391], [3.037, 2.972, 5.64], [3.82, 1.182, 14.122], [9.026, 7.931, 1.684], [4.848, 4.085, 11.356], [12.047, 7.904, 12.893], [12.752, 7.527, 3.284], [1.527, 0.524, 8.086], [10.998, 0.172, 4.211], [2.219, 4.318, 10.114], [2.229, 8.637, 8.132]], "Se": [[6.973, 10.326, 13.868], [10.654, 10.11, 1.584], [5.133, 1.159, 3.599], [10.58, 6.162, 2.859], [14.154, 1.65, 14.225]], "Si": [[14.119, 11.217, 12.534], [13.605, 3.389, 12.869], [8.74, 9.576, 12.656], [3.534, 11.653, 13.4], [14.152, 12.774, 4.642], [8.621, 12.864, 10.532], [10.787, 10.083, 13.69], [12.044, 6.3, 7.113], [7.168, 0.356, 4.206], [4.268, 7.615, 6.85], [2.504, 10.282, 4.994], [5.575, 8.486, 13.705], [8.673, 13.823, 7.501]], "Te": [[6.575, 4.142, 9.164], [8.735, 7.007, 12.557], [8.979, 11.828, 5.98], [10.147, 1.349, 12.993], [8.363, 1.577, 6.108], [11.826, 12.247, 12.891], [8.62, 2.892, 10.994], [11.766, 2.771, 3.298], [1.579, 4.287, 2.706], [4.138, 11.429, 10.95], [9.378, 6.925, 9.839], [0.589, 2.978, 7.011], [10.69, 4.168, 7.325], [7.648, 8.873, 3.919], [4.414, 5.096, 7.172], [5.141, 13.132, 0.31], [1.358, 12.936, 13.512], [4.629, 1.142, 11.395], [3.427, 9.415, 0.291], [2.046, 13.951, 4.44], [7.913, 4.093, 3.688], [12.828, 13.882, 6.463], [6.688, 13.555, 9.054], [13.503, 6.595, 9.228], [13.771, 5.861, 5.313], [10.508, 13.94, 9.231], [0.054, 9.095, 13.857], [11.479, 4.546, 13.455], [13.106, 2.081, 10.73], [8.62, 14.324, 2.135], [6.226, 6.616, 0.845], [10.676, 8.367, 6.568], [0.025, 6.144, 1.344], [4.183, 1.217, 7.568], [12.845, 13.132, 2.505], [3.148, 11.793, 3.085], [3.287, 11.087, 7.265], [8.389, 13.503, 12.949], [5.286, 7.543, 11.352], [3.507, 8.014, 4.448], [6.309, 2.724, 0.129], [6.469, 12.401, 4.953], [6.464, 8.595, 7.595], [14.272, 10.786, 10.068], [8.678, 10.34, 10.254], [14.324, 10.283, 5.107], [1.158, 5.054, 12.632]]}}, "structure_relaxed_by_dft": {"cubic_cell_side_angstrom": 14.354, "positions_angstrom": {"Sb": [[5.647, 3.709, 2.532], [14.154, 1.682, 2.235], [8.463, 7.133, 6.312], [11.805, 8.885, 10.081], [11.081, 4.464, 10.02], [1.78, 1.522, 10.833], [2.512, 9.274, 10.995], [9.573, 2.657, 1.481], [3.122, 3.252, 5.761], [4.126, 1.481, 13.883], [9.294, 7.331, 1.968], [4.717, 4.372, 11.394], [11.916, 7.835, 12.786], [13.136, 7.636, 3.366], [1.703, 0.507, 8.121], [10.955, 0.025, 4.313], [2.1, 4.266, 10.103], [2.281, 8.819, 8.149]], "Se": [[6.764, 10.296, 13.859], [10.443, 9.704, 1.721], [5.228, 1.303, 3.6], [11.098, 6.064, 3.397], [13.489, 1.371, 14.105]], "Si": [[13.848, 11.175, 12.669], [13.412, 3.185, 12.709], [8.502, 9.332, 12.78], [3.309, 11.833, 13.48], [14.045, 12.796, 4.794], [8.457, 12.665, 10.462], [10.565, 9.793, 13.795], [12.339, 6.48, 7.114], [7.203, 0.316, 4.134], [4.418, 7.871, 6.94], [2.519, 10.424, 5.156], [5.273, 8.552, 13.636], [8.717, 13.543, 7.385]], "Te": [[6.484, 4.537, 9.217], [8.147, 6.764, 12.627], [9.137, 11.791, 5.592], [9.843, 1.559, 12.663], [8.434, 1.42, 6.117], [11.508, 12.069, 13.175], [8.689, 2.679, 10.337], [11.812, 2.744, 3.452], [1.476, 3.951, 2.508], [4.044, 11.675, 11.08], [9.491, 6.844, 9.982], [0.638, 2.85, 6.906], [10.987, 4.363, 7.102], [7.632, 8.379, 3.975], [4.92, 5.349, 6.928], [4.854, 13.307, 0.47], [1.048, 12.875, 13.769], [4.92, 1.375, 11.199], [3.291, 9.622, 0.41], [1.922, 13.997, 4.623], [8.194, 4.173, 3.526], [12.827, 14.065, 6.566], [6.653, 13.055, 8.708], [13.533, 6.681, 9.361], [14.309, 6.34, 5.553], [10.497, 13.443, 9.164], [14.268, 8.912, 13.727], [11.253, 4.341, 13.231], [13.217, 1.884, 10.558], [8.734, 14.331, 2.124], [6.123, 6.692, 0.63], [10.939, 8.554, 6.609], [0.54, 6.348, 1.517], [4.317, 1.358, 7.427], [12.687, 12.827, 2.663], [3.128, 11.945, 3.246], [3.441, 11.25, 7.343], [7.998, 13.66, 12.672], [4.913, 7.734, 11.234], [3.542, 8.192, 4.548], [6.584, 2.812, 0.048], [6.567, 12.269, 4.666], [6.596, 8.982, 7.492], [14.103, 10.985, 10.19], [8.626, 10.127, 10.395], [0.005, 10.37, 5.452], [1.026, 4.817, 12.683]]}}, "run_times": ["a learned potential's quench at 0.5 K/ps in LAMMPS, 4 melts to a run, 4 runs (399 to 400 atoms): 4,482 to 6,600 s each on 4 vCPUs (AMD EPYC).", "a learned potential's quench of 6 small cells in LAMMPS (79 atoms): 231 s on 4 vCPUs (AMD EPYC).", "r²SCAN-D3 relaxation, 6 runs (77 to 83 atoms): 163 to 682 s each on 16 vCPUs (AMD EPYC, Intel Xeon).", "r²SCAN-D3 single point, 6 runs (77 to 83 atoms): 8 to 21 s each on 16 vCPUs (AMD EPYC, Intel Xeon).", "HSE06 single point, 6 runs (77 to 83 atoms): 30 to 76 s each on 16 vCPUs (AMD EPYC, Intel Xeon)."]}